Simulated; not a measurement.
{"formula": "AgZnGa6", "space_group": "C2/m", "property": "relaxed structure and formation energy", "method": {"name": "r²SCAN", "program": "dft", "known_error": "On alloys and other crystals with few anions or none in our tests, it missed measured formation enthalpies by 0.05 eV per atom and volumes by 1.5% on average. Its competing phases and elements may have used any of our builds. Put on one zero, their energies agreed within 0.13 meV per atom in nine of ten, but about one magnetic run in fifty ended in another state."}, "notes": ["A learned potential took the relaxation's first steps, and DFT finished it. No distortion of lower symmetry was looked for, except any that an order of spins or orbitals brings, so the crystal may be unstable against one.", "The hull is built from a list of measured and predicted phases of these elements, in the same method. Most of those were relaxed by a learned potential and then loosely by DFT, which in a few left the potential's cell as it was.", "In our tests the cohesive energies of 22 transition metals missed by 0.4 eV per atom on average, and a compound carries its elements' errors in proportion.", "The states at the Fermi level are averaged over about 0.1 eV.", "A label such as Ga1 counts that element's sites, in the structure's order.", "The formation energy is relative to fcc Ag, hcp Zn and α-Ga.", "Our list of phases has no other structure of this formula, so none was compared."], "structure": {"cell": {"a": 11.098, "b": 4.42, "c": 6.886, "beta": 120.32}, "sites": [["Ag", "2a", 0, 0, 0], ["Zn", "2d", 0, 0.5, 0.5], ["Ga", "4i", 0.1158, 0, 0.4737], ["Ga", "4i", 0.28, 0, 0.1197], ["Ga", "4i", 0.377, 0, 0.7697]], "relaxed_in": "r²SCAN", "before_relaxation": {"source": "a calculated one from the Alexandria database", "space_group": "C2/m", "cell": {"a": 11.17, "b": 4.542, "c": 6.799, "beta": 118.37}, "sites": [["Ag", "2a", 0, 0, 0], ["Zn", "2d", 0, 0.5, 0.5], ["Ga", "4i", 0.1196, 0, 0.4788], ["Ga", "4i", 0.279, 0, 0.1263], ["Ga", "4i", 0.3778, 0, 0.776]]}}, "values": {"formation_energy_eV_per_atom": 0.09, "energy_above_hull_meV_per_atom": 103, "cohesive_energy_eV_per_atom": 2.58, "band_gap_eV": 0.0, "states_at_fermi_level_per_eV_per_atom": 0.31, "unenhanced_sommerfeld_coefficient_mJ_per_K2_per_mol_of_atoms": 0.74, "density_g_per_cm3": 6.74, "volume_Å3_per_atom": 18.22, "magnetic_order": "none", "dimensions_of_bonding": 3, "is_polar": false, "nearest_neighbours_Å": {"Zn–Ga": 2.52, "Ga–Ga": 2.57, "Ag–Ga": 2.66}, "neighbours": {"Ag": "8 Ga (4 at 2.66, 2 at 2.78 and 2 at 2.84 Å)", "Zn": "8 Ga (2 at 2.52, 4 at 2.61 and 2 at 2.81 Å)", "Ga1": "6 Ga (4 at 2.57 to 2.80 and 2 at 3.29 Å), 2 Zn at 2.61 Å and 1 Ag at 2.84 Å", "Ga2": "1 Zn at 2.52 Å, 7 Ga (2 at 2.63 and 5 at 3.10 to 3.29 Å) and 1 Ag at 2.78 Å", "Ga3": "7 Ga at 2.57 to 3.14 Å, 2 Ag at 2.66 Å and 1 Zn at 2.81 Å"}, "lowest_mixture_of_other_formulas": [{"formula": "Ga", "share_of_atoms": 0.744}, {"formula": "Ag6Zn7", "space_group": "R-3m", "share_of_atoms": 0.222, "formation_energy_eV_per_atom": -0.052, "structure_is_from": "Alexandria"}, {"formula": "Ag4ZnGa", "space_group": "Pnma", "share_of_atoms": 0.034, "formation_energy_eV_per_atom": -0.036, "structure_is_from": "Alexandria"}], "energy_above_that_mixture_meV_per_atom": 103}, "notes_on_the_results": {"notes": ["No moments survive from a start with parallel spins."]}, "run_times": {"relaxation_and_ground_state": ["The learned potential PET-MAD, first guess at the structure, which DFT may not use (8 atoms): 13 s on 4 vCPUs (AMD EPYC).", "r²SCAN single point, 3 runs (8 atoms): from 9 s (240 k-points, light settings) to 18 s (240 k-points, spin-polarised, light settings) on 4 vCPUs (AMD EPYC), summing to 38 s.", "r²SCAN single point (8 atoms, 672 k-points): 8 s on 16 vCPUs (AMD EPYC).", "r²SCAN relaxation, 2 runs (8 atoms): 19 s (288 k-points, 8 steps) and 20 s (672 k-points, 6 steps) on 16 vCPUs (AMD EPYC).", "r²SCAN single point with band energies (8 atoms, 320 k-points, bands at 434 k-points): 11 s on 16 vCPUs (AMD EPYC).", "Together these used 19 vCPU-minutes."]}}